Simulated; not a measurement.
{"formula": "Y2Te2Se", "space_group": "Ibam", "property": "electric field gradients and quadrupole couplings", "method": {"name": "r²SCAN+rVV10", "program": "dft", "known_error": "In our tests on 74 crystals, 83 quadrupole couplings of various elements lay typically 10% from the measured ones, and within 25% four times in five, though small ones can be far off."}, "notes": ["The gradients are for atoms at rest. Vzz is the tensor's principal value of largest size.", "Spin–orbit coupling is left out, which can move the gradients at and beside Te. In our tests it moved some heavy elements' by next to nothing, and Bi's in Bi₂Se₃ by over half."], "caution": "Some of these results are doubtful; see the notes after them.", "values": {"sites": {"Y": {"Vzz_1e21_V_per_m2": -5.05, "asymmetry": 0.83}, "Te": {"Vzz_1e21_V_per_m2": 7.62, "asymmetry": 0.83}, "Se": {"Vzz_1e21_V_per_m2": -8.14, "asymmetry": 0.57, "Vzz_axis": "along c"}}}, "structure": {"cell": {"a": 8.115, "b": 11.53, "c": 6.517}, "sites": [["Y", "8j", 0.2433, 0.1024, 0], ["Te", "8j", 0.126, 0.3519, 0], ["Se", "4a", 0, 0, 0.25]], "relaxed_in": "r²SCAN+rVV10", "starting_structure": "a calculated one from the Alexandria database"}, "ground_state": {"method": "r²SCAN+rVV10", "program": "dft", "energy_above_hull_meV_per_atom": 88, "magnetic_order": "none"}, "notes_on_the_results": {"notes": ["By Löwdin's projections, Se's p orbital along the axis of Vzz holds 1.58 electrons, and the two across it 1.57 each on average. These counts move charge from anions to cations, so they compare only between sites with like neighbours, and to about 0.03 electron. In our tests an imbalance of under 0.2 electron followed the gradient poorly.", "Where the asymmetry is near 1, Vzz's sign and axis say little.", "The remaining notes are on the crystal's structure and ground state.", "In r²SCAN+rVV10, a gap as narrow as this crystal's is often half the real one, or less."]}, "run_times": {"this_property": ["r²SCAN+rVV10 single point with electric field gradients, 2 runs (10 atoms): 17 s (600 k-points) and 28 s (1,440 k-points) on 16 vCPUs (AMD EPYC).", "r²SCAN+rVV10 single point (10 atoms, 360 k-points): 19 s on 16 vCPUs (AMD EPYC).", "Together these used 17 vCPU-minutes."]}}